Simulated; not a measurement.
{"property": "adsorption energy", "adsorbate": "MoCl5", "adsorbate_name": "molybdenum pentachloride", "adsorbate_formula": "Cl5Mo", "surface": "bare hexagonal La₂O₃(0001)", "series": ["Adsorption of compounds of Mo on bare hexagonal La₂O₃(0001), changing the ligands", "Adsorption of the compounds MCl5 on bare hexagonal La₂O₃(0001), changing the central atom M", "Adsorption of MoCl5 on bare oxides, changing the oxide"], "definition": "The energy of the slab with one adsorbate, less those of the relaxed clean slab and the free adsorbate, so that a negative one means binding. It has no zero-point, thermal or spin–orbit term.", "method": "Plane-wave PAW DFT, with a dipole correction and Gaussian smearing of 0.01 eV, extrapolated to none. r²SCAN+rVV10 relaxed the slabs at a cutoff of 570 eV with the Γ point. rev-vdW-DF2, RPBE-D3, HSE06-D3 and ωB97M-V are self-consistent single points on those structures, at 510 eV (570 for ωB97M-V). D3 is the dftd3 library's, with zero damping for RPBE and Becke–Johnson damping for HSE06. The free adsorbate is in a box, at Γ. The DFT code's cutoffs are the middle of a smooth edge, and its single points have its search for lower electronic states. Its runs with the adsorbate are spin-polarised, with the total moment held.", "slab": "The slab was cut from the bulk crystal, with 2 layers of five planes, of which the lowest is held. Its back is bare and relaxed. Its cell has 54 O and 36 La, and one adsorbate on one side, which is 0.83 per nm².", "search": "The learned potential PET-MAD with D3 and another learned potential proposed poses from 208 starts and 48 further moves. DFT took a few steps in 10 trials, and went on to relax 4. The search was for the whole molecule, and didn't look for its reactions, whose products may lie much lower. Starts were put in contact, so a barrier may lie between the gas and a structure here.", "known_errors": "Against 25 measured energies of small molecules on bare MgO, TiO₂ and ZnO, r²SCAN+rVV10 passed our check. It missed them by 0.12 eV on average (20% of their mean), always binding too strongly, and changes between like cases by 0.08 eV (23%). The other methods' errors in the energies were 9% in rev-vdW-DF2, 17% in RPBE-D3, 24% in HSE06-D3 and 19% in ωB97M-V. None of those adsorbates had Cl or Mo, so this case counts as unchecked. In 76 adsorptions of molecules on silicon and, less often, its oxide and nitride, mostly weak ones, the mean differences from our values corrected to CCSD(T) were 8% (0.05 eV) for r²SCAN+rVV10, 10% for rev-vdW-DF2, 12% for ωB97M-V, 15% for RPBE-D3 and 17% for HSE06-D3. In 70 random cases, two searches that were at least as thorough as this one differed by over 0.05 eV in five (by up to 1.2 eV, or about 50%), and in a sixth only one of them found a minimum with the molecule whole. So a lower structure is missed in a few per cent or more. In 25 cases, 1.3 to 2 times the area moved the energy by 0.02 eV on average (1%), and 0.19 at most. In 27 cases on nine crystalline faces, a slab half as thick again moved it by 0.01 eV on average (1%) and 0.08 at most, but on rutile TiO₂(110) the thickness moved it by up to 0.3 eV (12%).", "adsorption_energy_eV": {"r²SCAN+rVV10": -3.62, "rev-vdW-DF2": -3.06, "RPBE-D3": -2.83, "HSE06-D3": -4.06, "ωB97M-V": -3.75}, "agreement": "The 5 functionals agree on the sign. They span 1.23 eV, or 34% of r²SCAN+rVV10's value.", "log10_of_the_desorption_rate_per_s": {"about": "Only an estimate, which takes the binding energy for the barrier. Its prefactor of 1e16 per second is assumed, and could be off by two or three powers of ten. Each 0.1 eV of error in the energy is about another, and r²SCAN+rVV10 mostly binds too strongly, so the true rate is probably higher, and may lie outside the range. A reaction may come first.", "150 °C": {"r²SCAN+rVV10": -27, "range_over_the_functionals": [-32, -18]}, "300 °C": {"r²SCAN+rVV10": -16, "range_over_the_functionals": [-20, -9]}}, "in_r²SCAN+rVV10": {"geometry": {"about": "A bond here is a distance within 0.4 Å of the sum of two covalent radii, or 0.3 Å with H.", "binding": "Its Mo is bonded to 1 O of the surface; 2 of its Cl are each bonded to 2 La of the surface; 2 of its Cl are each bonded to 1 La of the surface.", "bonds_to_the_surface": {"adsorbate Mo (which had bonds to 5 Cl) to surface O (which had bonds to 3 La)": {"ang": [1.79], "bond_index_ICOBI": [1.27]}, "adsorbate Cl (which had bonds to 1 Mo) to surface La (which had bonds to 6 O)": {"ang": [3.09, 3.1, 3.22, 3.23, 3.35, 3.35], "bond_index_ICOBI": [0.27, 0.27, 0.2, 0.2, null, null]}}, "height_of_its_lowest_Cl_over_the_outermost_O_ang": 1.97, "its_most_changed_bonds_free_and_adsorbed_ang": {"Mo–Cl": [[2.235, 2.499], [2.307, 2.498], [2.222, 2.324], [2.235, 2.285]]}, "largest_move_in_the_slab_but_for_H_ang": {"O": 0.69}, "shortest_distance_to_its_periodic_images_ang": 7.36}, "parts_of_the_energy_eV": {"straining_the_slab": 1.91, "straining_the_adsorbate": 1.43, "joining_the_two_in_those_shapes": -6.96}, "rVV10's_term_within_the_whole_eV": -0.62, "bader_charges_e": {"net_on_the_adsorbate's_atoms": -0.58, "at_its_closest_bonds_before_and_after": {"adsorbate Mo (which had bonds to 5 Cl)": [2.08, 2.24], "surface O (which had bonds to 3 La)": [-1.38, -1.09], "adsorbate Cl (which had bonds to 1 Mo)": [-0.46, -0.66], "surface La (which had bonds to 6 O)": [2.09, 2.1]}}, "dipole_of_the_free_adsorbate_debye": 0.6, "shift_of_the_vacuum_level_on_adsorption_eV": 0.99, "moments_muB": {"free_adsorbate": 1.0, "clean_slab": 0.0, "slab_with_the_adsorbate": 1.0, "of_which_on_the_adsorbate_by_hirshfeld": 1.02}, "vibrations": {"about": "Harmonic and unscaled. The slab is fixed but for atoms bonded to the adsorbate (unless 6.5 or more times as heavy as their partner), so some modes are partly the slab's. The zero-point change is with all of it fixed. The adsorbed list has only modes with over 12% of their kinetic energy on the adsorbate, so it may lack the Mo–O stretching against the surface, in which mostly the slab's lighter atom moves. Modes against the surface are rough, and those under 100 cm⁻¹ aren't listed.", "free_per_cm": [442, 415, 394, 383, 321, 184, 177, 175, 147, 123], "adsorbed_per_cm": [752, 392, 358, 358, 344, 340, 256, 247, 201, 186, 176, 173, 163, 155, 147, 145, 142, 132, 130, 126, 120, 120], "change_of_zero_point_energy_on_adsorption_eV": 0.03}, "structure": {"about": "In Å, from the slab's nearest atom, with z along the outward normal.", "cell_ang": [[11.786, 0.0, 0.0], [-5.893, 10.207, 0.0], [0.0, 0.0, 31.0]], "adsorbate": ["Mo 0.00 0.15 1.79", "Cl 0.00 0.94 3.93", "Cl -1.69 -1.42 2.09", "Cl 1.73 1.90 1.34", "Cl 1.69 -1.42 2.09", "Cl -1.73 1.90 1.34"], "nearest_atoms_of_the_slab": ["O 0.00 0.00 0.00", "O 1.98 3.56 -1.23", "O -1.97 3.56 -1.24", "La 0.00 2.36 -1.19", "La 2.09 -1.10 -1.09", "La -2.08 -1.10 -1.09", "O -1.99 -3.35 -0.58", "O 2.00 -3.35 -0.58", "La -3.98 2.34 -1.10", "La 3.98 2.34 -1.10", "O -3.99 0.09 -0.58", "O 4.00 0.09 -0.58"]}}, "orbital_levels_from_the_vacuum_eV": {"about": "A thin slab's edges differ from a thick crystal's, and may be those of either face. An empty level within 1.2 eV of the vacuum is left out.", "r²SCAN+rVV10": {"clean_slab_over_the_whole_zone": {"highest_filled": -5.74, "lowest_empty": -1.34}, "free_adsorbate": {"highest_filled": -6.44, "lowest_empty": -5.95}, "clean_slab_on_the_mesh": {"highest_filled": -5.81, "lowest_empty": -1.34}, "with_the_adsorbate_on_the_mesh": {"highest_filled": -6.63, "lowest_empty": -5.47, "shares_of_those_on_the_adsorbate": [0.12, 0.81]}}, "HSE06": {"clean_slab_over_the_whole_zone": {"highest_filled": -6.36}, "free_adsorbate": {"highest_filled": -7.36, "lowest_empty": -5.7}, "clean_slab_on_the_mesh": {"highest_filled": -6.44}, "with_the_adsorbate_on_the_mesh": {"highest_filled": -7.26, "lowest_empty": -5.16, "shares_of_those_on_the_adsorbate": [0.02, 0.82]}}}, "runs_below": "They are those on the slab with its adsorbate, and any that ran out of memory. The references' had like inputs, and are left out with their warnings. The first steps were stopped after six on purpose, which the DFT code can call a failure.", "run_times": ["relaxations with a learned potential, and not DFT (96 atoms): 46 s on one shared H100.", "search for poses with the learned potential PET-MAD-S 1.6.0 and D3 (96 atoms): 922 s on 16 vCPUs (AMD EPYC).", "r²SCAN+rVV10 first steps from several poses in the DFT code, 3 runs (96 atoms): 478 to 712 s each on 8 vCPUs (AMD EPYC, Intel Xeon).", "r²SCAN+rVV10 relaxation, 4 runs (96 atoms): 150 to 661 s each on 8 vCPUs (Intel Xeon).", "r²SCAN+rVV10 forces at displaced structures, for vibrations, in the DFT code (96 atoms): 12,432 s on 8 vCPUs (Intel Xeon).", "r²SCAN+rVV10 single point (96 atoms): 620 s on 8 vCPUs (Intel Xeon).", "rev-vdW-DF2 and RPBE single points (96 atoms): 499 s on 8 vCPUs (Intel Xeon).", "HSE06 single point (96 atoms): 2,052 s on 8 vCPUs (Intel Xeon).", "run in the DFT code that needed more memory: 885 s on 8 vCPUs (AMD EPYC).", "ωB97M-V single point (96 atoms): 2,074 s on 16 vCPUs (AMD EPYC)."]}